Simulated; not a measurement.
{"formula": "Ag3AuZn2", "space_group": "C2/m", "property": "Bader charges", "method": {"name": "r²SCAN, with Bader's analysis of the density", "program": "our DFT code", "known_error": "In our tests on over 100 crystals, our DFT code's and VASP's mean charges of an element differed by 0.01 e in the median, and by about 0.3 e at most, in perchlorates, where our DFT code's match a calculation with all the electrons."}, "notes": ["Sites are numbered by element in the order of the structure's list, and are given only where an element's atoms differ by 0.05 e or more.", "A Bader charge is not an oxidation state: in a salt it's usually smaller, and in an alloy it also counts how the atoms share the space.", "Our own script averages the atoms' charges, and gives any maximum of the density on a bond between two like atoms of a non-metal or metalloid to those atoms.", "Electrons between the atoms, as in an electride, count as an atom's unless the density has a maximum there.", "The values leave out spin–orbit coupling."], "structure": {"cell": {"a": 18.422, "b": 4.543, "c": 4.904, "beta": 103.69}, "sites": [["Ag", "4i", 0.0393, 0, 0.2798], ["Ag", "4i", 0.2863, 0, 0.9238], ["Ag", "4i", 0.368, 0, 0.5104], ["Au", "4i", 0.1244, 0, 0.8444], ["Zn", "4i", 0.2049, 0, 0.3891], ["Zn", "4i", 0.4441, 0, 0.1015]], "relaxed_in": "r²SCAN", "starting_structure": "a calculated one from the Alexandria database"}, "values": {"mean_charges_e": {"Ag": -0.05, "Au": -0.57, "Zn": 0.35}, "charges_of_unlike_sites_e": {"Ag1": 0.02, "Ag2": -0.07, "Ag3": -0.09}, "mean_basin_volumes_Å3": {"Ag": 17.5, "Au": 20.1, "Zn": 13.6}}, "ground_state": {"method": "r²SCAN", "program": "our DFT code", "energy_above_hull_meV_per_atom": 55, "magnetic_order": "none"}, "notes_on_the_results": {"notes": ["The remaining notes are on the crystal's structure and ground state.", "The crystal's relaxation began in space group P-1 with 12 atoms in the primitive cell, and ended within 0.03 Å of the higher symmetry of space group C2/m."]}, "run_times": {"this_property": ["Our DFT code, r²SCAN single point with Bader charges (12 atoms, 540 k-points): 68 s on 16 vCPUs (Intel Xeon)."]}}